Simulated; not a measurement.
{"formula": "CaAg2SiF8", "space_group": "P2/m", "property": "orbital make-up of the electronic states", "method": {"name": "r²SCAN, with Löwdin's projections of the states", "program": "our DFT code", "known_error": "In our tests on 61 crystals, our DFT code and VASP agreed within 0.05 eV on a centre and 1 point on a share nine times in ten, but another choice of orbitals often changes a share by 10 to 60% of itself, and typically moves a centre by 0.1 eV, or by 0.3 for an early metal's d and 0.7 for a metal's p."}, "notes": ["Our DFT code projects the states on free atoms' orbitals, made orthogonal by Löwdin's method, and our own script averages over energy, so counts and shares are approximate.", "A shell's centre is the mean energy of the middle 80% of its filled states, over all its element's atoms, and its marks are the means around their 10% and 90% points. Its count includes its share of the bonds, so a formally empty shell has one too.", "What a shell has below the lowest energy that is counted, as in the 2s bands of N, O and F, is left out, so its count can be short.", "Energies are from the valence-band top, and states are counted down to −12 eV. A shell may have gaps between its marks, so its centre is a mean and needn't be a level. Weight in a distant band can pull a mark far out, and the centre too.", "The shares of the highest filled and the lowest empty state are means over any states that are degenerate with them. Those within 0.3 eV can differ, since a flatter band nearby can outweigh that state.", "The empty d shell of Ca is projected on for the shares, and not for the counts.", "The d shell of Ca is wide enough to take in part of the neighbours' states, so its weight in the filled states can be too high.", "The remaining notes are on the crystal's structure and ground state.", "r²SCAN puts Cu's and Ag's filled d levels too high, so such a compound's gap is typically 1 to 2 eV too narrow, and can close."], "caution": "Some of these results are doubtful; see the notes after them.", "values": {"filled_shells": {"Ag 4d": {"electrons_per_atom": 9.9, "centre_eV": -1.02, "lower_mark_eV": -2.7, "upper_mark_eV": -0.3}, "Si 3p": {"electrons_per_atom": 0.6, "centre_eV": -7.15, "lower_mark_eV": -7.3, "upper_mark_eV": -5.6}, "F 2p": {"electrons_per_atom": 5.7, "centre_eV": -4.5, "lower_mark_eV": -7.1, "upper_mark_eV": -2.7}}, "shares_within_0.3_eV_of_the_valence_band_top_percent": {"Ag 4d": 75, "F 2p": 23, "the rest": 1}, "shares_within_0.3_eV_of_the_conduction_band_bottom_percent": {"F 2p": 5, "Ag 4d": 2, "Ca 3d": 1, "the rest": 93}, "shares_of_the_highest_filled_state_percent": {"Ag 4d": 75, "F 2p": 24}, "shares_of_the_lowest_empty_state_percent": {"F 2p": 3, "Ag 4d": 2, "Ca 3d": 1, "the rest": 95}}, "structure": {"cell": {"a": 4.565, "b": 6.586, "c": 5.648, "beta": 93.02}, "sites": [["Ag", "2i", 0, 0.2735, 0], ["Ca", "1g", 0.5, 0, 0.5], ["Si", "1h", 0.5, 0.5, 0.5], ["F", "2m", 0.1132, 0, 0.2552], ["F", "2n", 0.194, 0.5, 0.3241], ["F", "4o", 0.3628, 0.3127, 0.6719]], "relaxed_in": "r²SCAN", "starting_structure": "a calculated one from the Alexandria database"}, "ground_state": {"method": "r²SCAN", "program": "our DFT code", "energy_above_hull_meV_per_atom": 81, "magnetic_order": "none"}, "notes_on_the_results": {"notes": ["The rest of the states lies in shells that aren't named, such as most elements' outer s, or in no orbital, as between the atoms. At the conduction-band bottom it is so large that the named shells are a poor description. Most metals' empty p shells aren't projected on, so their neighbours' counts and shares take in part of that weight."]}, "run_times": {"this_property": ["Our DFT code, r²SCAN single point with density of states, 2 runs (12 atoms, 120 k-points, 1,080-point k-mesh for the density of states): 18 to 25 s each on 16 vCPUs (AMD EPYC).", "Of these, the runs added for the analysis of the shells (methods run: r²SCAN) used 6.7 vCPU-minutes.", "Of these, the runs added for the analysis of the band edges (methods run: r²SCAN) used 4.8 vCPU-minutes.", "A calculation may also rest on runs that weren't added for it."]}}